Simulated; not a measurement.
{"material": "K(110) on Mo-ended Mo₂B(001) (CuAl₂ structure)", "family": "metal films on borides", "design": {"metal": "K(110)", "substrate": "Mo2B(001):Mo"}, "interface": "K(110) on Mo-ended Mo₂B(001) (CuAl₂ structure)", "metal_structure": "bcc", "model": "A clean film on a clean face, at 0 K. It is strained to a common cell with at least six of its atoms to a layer, and never to a smaller one or a multiple of that, even where the two lattices match, so it usually meets the face at many different sites. The work of adhesion is the work to part them, or twice the metal's surface energy if that is less. The contact angle follows from it by the Young–Dupré equation.", "method": "r²SCAN+rVV10 with PAW at 450 eV, in the DFT code. The learned potential PET-MAD searched for the face's reconstruction and the film's placing, and DFT relaxed the lowest that it found, with the ceramic's lower half held and the film's outer layers rigid. There is no dipole correction. Each material's crystal and surface energy, and an insulator's band edges, were calculated once beforehand, and aren't among this design's timed runs.", "check_against_measurements": {"summary": "The work of adhesion was compared with published wetting, mostly read at second hand (Samsonov 1973, Passerone 2006 and 2007, and others). Nearly all is of liquid drops, whose works were divided by 0.78, the median ratio of the liquids' measured tensions to the calculated surface energies. On 18 pairs, changes were 1.21 J/m² off, against 1.36 for predicting none. All 18 were calculated to wet fully, though 13 were measured at over 90°, perhaps on oxidised faces. Each value is then twice the metal's surface energy, whatever the substrate. With one disputed pair, Cu on TiB₂, the method is no better than predicting no change. The height is unchecked. Those pairs are all on TiB₂, ZrB₂ and HfB₂, so the other borides are unchecked, as are films of Sb, Bi and compounds.", "properties": {"work of adhesion": {"bar": "missed, with an error in a change of 1.21 J/m² where at most 0.45 was allowed, and 55% of signs right where 80% were needed", "least_change_taken_as_resolved": "1.3 J/m²"}}}, "warnings": ["This face's ending names its highest atoms, or an ionic crystal's highest cation, which needn't make up its whole outer plane."], "work_of_adhesion_J_per_m2": 0.26, "work_to_part_J_per_m2": 1.12, "work_to_part_before_sides_relax_J_per_m2": 1.14, "work_to_part_by_PET_MAD_J_per_m2": 0.65, "given_back_as_sides_relax_J_per_m2": {"film": 0.01, "ceramic": 0.01}, "contact_angle_degrees": 0, "metal_surface_energy_J_per_m2": 0.13, "ceramic_surface_energy_mean_of_both_faces_J_per_m2": 3.36, "first_layer_above_highest_ceramic_atom_angstrom": 3.15, "first_layer_to_nearest_ceramic_atom": {"K–Mo": {"least_angstrom": 3.37, "mean_angstrom": 3.47, "film_atoms": 6, "film_atoms_near_the_least": 6, "near_means_within_angstrom": 0.35}, "K–B": {"least_angstrom": 3.8, "mean_angstrom": 4.44, "film_atoms": 6, "film_atoms_near_the_least": 2, "near_means_within_angstrom": 0.35}}, "in_the_top_angstrom_of_a_cell_of_the_bare_face": "4 Mo and 1 B", "area_angstrom2": 122.3, "film_principal_strains": [0.0431, -0.0165], "angle_as_laid_between_film_shortest_in_plane_bond_and_face_shortest_repeat_degrees": 36.9, "k_mesh": [5, 1, 1], "crystals": ["Mo₂B is indexed in I4/mcm, with a = 5.530 Å, c = 4.740 Å, as DFT relaxed it. It started from the Crystallography Open Database's entry 1511240, which PET-MAD relaxed first."], "structure_relaxed_by_PET_MAD": {"cell_angstrom": [[5.53, 0.0, 0.0], [0.0, 22.12, 0.0], [0.0, 0.0, 33.209]], "elements": ["Mo", "Mo", "Mo", "Mo", "Mo", "Mo", "Mo", "Mo", "Mo", "Mo", "Mo", "Mo", "Mo", "Mo", "Mo", "Mo", "B", "B", "B", "B", "B", "B", "B", "B", "Mo", "Mo", "Mo", "Mo", "Mo", "Mo", "Mo", "Mo", "Mo", "Mo", "Mo", "Mo", "Mo", "Mo", "Mo", "Mo", "B", "B", "B", "B", "B", "B", "B", "B", "Mo", "Mo", "Mo", "Mo", "Mo", "Mo", "Mo", "Mo", "Mo", "Mo", "Mo", "Mo", "Mo", "Mo", "Mo", "Mo", "B", "B", "B", "B", "B", "B", "B", "B", "Mo", "Mo", "Mo", "Mo", "Mo", "Mo", "Mo", "Mo", "Mo", "Mo", "Mo", "Mo", "Mo", "Mo", "Mo", "Mo", "B", "B", "B", "B", "B", "B", "B", "B", "K", "K", "K", "K", "K", "K", "K", "K", "K", "K", "K", "K", "K", "K", "K", "K", "K", "K", "K", "K", "K", "K", "K", "K"], "positions_angstrom": [[3.598, 21.087, 13.208], [3.57, 4.469, 13.289], [3.564, 10.0, 13.282], [3.603, 15.554, 13.264], [1.051, 20.161, 13.283], [1.032, 3.583, 13.222], [1.051, 9.09, 13.261], [1.052, 14.64, 13.285], [1.988, 17.642, 13.283], [1.943, 1.053, 13.281], [1.93, 6.55, 13.235], [1.96, 12.1, 13.283], [4.491, 18.557, 13.242], [4.472, 1.936, 13.284], [4.482, 7.48, 13.28], [4.485, 13.007, 13.281], [2.756, 19.35, 11.864], [2.772, 2.76, 11.879], [2.77, 8.29, 11.879], [2.764, 13.824, 11.896], [5.54, -0.003, 12.551], [5.508, 5.52, 12.538], [5.527, 11.05, 12.556], [5.547, 16.602, 12.559], [0.895, 18.359, 10.96], [0.899, 1.775, 10.96], [0.894, 7.312, 10.949], [0.898, 12.833, 10.966], [3.752, 17.483, 10.95], [3.756, 0.9, 10.956], [3.755, 6.426, 10.957], [3.758, 11.957, 10.966], [4.638, 20.337, 10.941], [4.63, 3.756, 10.96], [4.633, 9.29, 10.963], [4.635, 14.813, 10.963], [1.774, 21.221, 10.958], [1.782, 4.629, 10.944], [1.775, 10.164, 10.962], [1.77, 15.69, 10.968], [2.762, 19.353, 9.902], [2.767, 2.762, 9.898], [2.767, 8.296, 9.906], [2.766, 13.824, 9.909], [0.0, 0.001, 9.659], [-0.0, 5.529, 9.661], [0.001, 11.061, 9.662], [0.001, 16.587, 9.663], [3.703, 21.183, 8.545], [3.703, 4.593, 8.545], [3.703, 10.123, 8.545], [3.703, 15.653, 8.545], [0.938, 20.293, 8.545], [0.938, 3.702, 8.545], [0.938, 9.233, 8.545], [0.938, 14.763, 8.545], [1.828, 17.528, 8.545], [1.828, 0.938, 8.545], [1.828, 6.468, 8.545], [1.828, 11.998, 8.545], [4.593, 18.418, 8.545], [4.593, 1.828, 8.545], [4.593, 7.358, 8.545], [4.593, 12.888, 8.545], [0.0, -0.0, 7.391], [0.0, 5.53, 7.391], [0.0, 11.06, 7.391], [0.0, 16.59, 7.391], [2.765, 19.355, 7.383], [2.765, 2.765, 7.383], [2.765, 8.295, 7.383], [2.765, 13.825, 7.383], [0.929, 18.428, 6.202], [0.929, 1.838, 6.202], [0.929, 7.368, 6.202], [0.929, 12.898, 6.202], [3.692, 17.519, 6.202], [3.692, 0.929, 6.202], [3.692, 6.459, 6.202], [3.692, 11.989, 6.202], [4.601, 20.282, 6.202], [4.601, 3.692, 6.202], [4.601, 9.222, 6.202], [4.601, 14.752, 6.202], [1.838, 21.191, 6.202], [1.838, 4.601, 6.202], [1.838, 10.131, 6.202], [1.838, 15.661, 6.202], [2.765, 19.355, 5.5], [2.765, 2.765, 5.5], [2.765, 8.295, 5.5], [2.765, 13.825, 5.5], [0.0, -0.0, 5.506], [0.0, 5.53, 5.506], [0.0, 11.06, 5.506], [0.0, 16.59, 5.506], [5.709, 25.581, 16.462], [8.64, 21.458, 16.408], [5.539, 32.915, 16.164], [8.307, 29.455, 16.464], [5.525, 39.522, 16.258], [8.321, 36.208, 16.437], [8.382, 25.451, 20.211], [5.614, 21.806, 20.292], [8.333, 32.778, 20.257], [5.568, 29.108, 20.237], [8.335, 40.157, 20.181], [5.565, 36.457, 20.293], [5.559, 25.363, 23.96], [8.324, 21.676, 23.96], [5.559, 32.736, 23.96], [8.324, 29.05, 23.96], [5.559, 40.11, 23.96], [8.324, 36.423, 23.96], [8.324, 25.363, 27.709], [5.559, 21.676, 27.709], [8.324, 32.736, 27.709], [5.559, 29.05, 27.709], [8.324, 40.11, 27.709], [5.559, 36.423, 27.709]]}, "structure_relaxed_by_DFT": {"cell_angstrom": [[5.53, 0.0, 0.0], [0.0, 22.12, 0.0], [0.0, 0.0, 33.209]], "elements": ["Mo", "Mo", "Mo", "Mo", "Mo", "Mo", "Mo", "Mo", "Mo", "Mo", "Mo", "Mo", "Mo", "Mo", "Mo", "Mo", "B", "B", "B", "B", "B", "B", "B", "B", "Mo", "Mo", "Mo", "Mo", "Mo", "Mo", "Mo", "Mo", "Mo", "Mo", "Mo", "Mo", "Mo", "Mo", "Mo", "Mo", "B", "B", "B", "B", "B", "B", "B", "B", "Mo", "Mo", "Mo", "Mo", "Mo", "Mo", "Mo", "Mo", "Mo", "Mo", "Mo", "Mo", "Mo", "Mo", "Mo", "Mo", "B", "B", "B", "B", "B", "B", "B", "B", "Mo", "Mo", "Mo", "Mo", "Mo", "Mo", "Mo", "Mo", "Mo", "Mo", "Mo", "Mo", "Mo", "Mo", "Mo", "Mo", "B", "B", "B", "B", "B", "B", "B", "B", "K", "K", "K", "K", "K", "K", "K", "K", "K", "K", "K", "K", "K", "K", "K", "K", "K", "K", "K", "K", "K", "K", "K", "K"], "positions_angstrom": [[3.624, 21.11, 13.182], [3.61, 4.503, 13.235], [3.575, 10.027, 13.23], [3.611, 15.581, 13.214], [1.02, 20.2, 13.23], [1.02, 3.636, 13.186], [1.024, 9.112, 13.214], [1.009, 14.668, 13.228], [1.954, 17.615, 13.223], [1.914, 1.034, 13.229], [1.913, 6.528, 13.19], [1.946, 12.084, 13.225], [4.51, 18.531, 13.199], [4.51, 1.896, 13.221], [4.527, 7.452, 13.223], [4.519, 12.997, 13.224], [2.757, 19.362, 11.898], [2.773, 2.766, 11.921], [2.773, 8.285, 11.901], [2.763, 13.83, 11.908], [5.547, -0.002, 12.353], [5.514, 5.536, 12.346], [5.528, 11.055, 12.397], [5.542, 16.601, 12.371], [0.917, 18.375, 10.927], [0.926, 1.783, 10.927], [0.919, 7.316, 10.916], [0.919, 12.839, 10.931], [3.746, 17.504, 10.923], [3.753, 0.919, 10.923], [3.746, 6.442, 10.92], [3.752, 11.973, 10.929], [4.612, 20.337, 10.915], [4.611, 3.746, 10.928], [4.614, 9.281, 10.93], [4.612, 14.81, 10.927], [1.784, 21.21, 10.921], [1.786, 4.615, 10.915], [1.782, 10.147, 10.929], [1.78, 15.677, 10.924], [2.763, 19.354, 9.848], [2.768, 2.764, 9.842], [2.768, 8.3, 9.85], [2.765, 13.823, 9.857], [0.002, 0.004, 9.658], [-0.001, 5.528, 9.66], [0.001, 11.06, 9.659], [-0.0, 16.592, 9.658], [3.703, 21.183, 8.545], [3.703, 4.593, 8.545], [3.703, 10.123, 8.545], [3.703, 15.653, 8.545], [0.938, 20.293, 8.545], [0.938, 3.702, 8.545], [0.938, 9.233, 8.545], [0.938, 14.763, 8.545], [1.828, 17.528, 8.545], [1.828, 0.938, 8.545], [1.828, 6.468, 8.545], [1.828, 11.998, 8.545], [4.593, 18.418, 8.545], [4.593, 1.828, 8.545], [4.593, 7.358, 8.545], [4.593, 12.888, 8.545], [0.0, -0.0, 7.391], [0.0, 5.53, 7.391], [0.0, 11.06, 7.391], [0.0, 16.59, 7.391], [2.765, 19.355, 7.383], [2.765, 2.765, 7.383], [2.765, 8.295, 7.383], [2.765, 13.825, 7.383], [0.929, 18.428, 6.202], [0.929, 1.838, 6.202], [0.929, 7.368, 6.202], [0.929, 12.898, 6.202], [3.692, 17.519, 6.202], [3.692, 0.929, 6.202], [3.692, 6.459, 6.202], [3.692, 11.989, 6.202], [4.601, 20.282, 6.202], [4.601, 3.692, 6.202], [4.601, 9.222, 6.202], [4.601, 14.752, 6.202], [1.838, 21.191, 6.202], [1.838, 4.601, 6.202], [1.838, 10.131, 6.202], [1.838, 15.661, 6.202], [2.765, 19.355, 5.5], [2.765, 2.765, 5.5], [2.765, 8.295, 5.5], [2.765, 13.825, 5.5], [0.0, -0.0, 5.506], [0.0, 5.53, 5.506], [0.0, 11.06, 5.506], [0.0, 16.59, 5.506], [5.69, 25.462, 16.447], [8.48, 21.478, 16.467], [5.551, 32.909, 16.186], [8.328, 29.343, 16.454], [5.591, 39.646, 16.294], [8.329, 36.228, 16.445], [8.374, 25.416, 20.287], [5.633, 21.728, 20.296], [8.321, 32.774, 20.228], [5.57, 29.099, 20.294], [8.348, 40.14, 20.233], [5.564, 36.456, 20.313], [5.567, 25.368, 24.012], [8.332, 21.681, 24.012], [5.567, 32.741, 24.012], [8.332, 29.054, 24.012], [5.567, 40.115, 24.012], [8.332, 36.428, 24.012], [8.332, 25.368, 27.761], [5.567, 21.681, 27.761], [8.332, 32.741, 27.761], [5.567, 29.054, 27.761], [8.332, 40.115, 27.761], [5.567, 36.428, 27.761]]}, "work_of_adhesion_is_capped": "The calculated work to part is larger than the metal's own work of cohesion, so the work of adhesion is the latter. The work to part is the interface's, and a margin of under about 0.1 J/m² doesn't settle which would break first.", "run_times": ["search of a film's placings with PET-MAD (120 atoms): 64 s on 16 vCPUs (Intel Xeon).", "r²SCAN+rVV10 relaxation of a slab, 5 runs (24 to 120 atoms): 28 to 299 s each on 16 vCPUs (AMD EPYC)."]}